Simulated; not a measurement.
{"formula": "MgAg12Zn6", "space_group": "R-3", "property": "orbital make-up of the electronic states", "method": {"name": "r²SCAN, with Löwdin's projections of the states", "program": "our DFT code", "known_error": "In our tests on 61 crystals, our DFT code and VASP agreed within 0.05 eV on a centre and 1 point on a share nine times in ten, but another choice of orbitals often changes a share by 10 to 60% of itself, and typically moves a centre by 0.1 eV, or by 0.3 for an early metal's d and 0.7 for a metal's p."}, "notes": ["Our DFT code projects the states on free atoms' orbitals, made orthogonal by Löwdin's method, and our own script averages over energy, so counts and shares are approximate.", "A shell's centre is the mean energy of the middle 80% of its filled states, over all its element's atoms, and its marks are the means around their 10% and 90% points. Its count includes its share of the bonds, so a formally empty shell has one too.", "In our tests against measurement (in arXiv:1505.05245 and arXiv:2007.11150), r²SCAN put the d states of Zn and Cd 1.6 to 3.2 eV too high.", "Energies are from the Fermi level, and states are counted down to −12 eV, or −17 for Zn 3d. A shell may have gaps between its marks, so its centre is a mean and needn't be a level. Weight in a distant band can pull a mark far out, and the centre too.", "Densities of states are of both spins, and are converged to about 5%, except beside narrow peaks and in dips. Those at the Fermi level are averaged over about 0.1 eV, so beside a steep edge they take in its tail."], "caution": "Some of these results are doubtful; see the notes after them.", "values": {"filled_shells": {"Ag 4d": {"electrons_per_atom": 9.9, "centre_eV": -5.17, "lower_mark_eV": -6.5, "upper_mark_eV": -4.0}, "Zn 3d": {"electrons_per_atom": 10.0, "centre_eV": -7.72, "lower_mark_eV": -8.0, "upper_mark_eV": -7.0}}, "states_at_the_fermi_level_per_eV_per_atom": 0.26, "mean_states_per_eV_per_atom_in_ranges_from_the_fermi_level": {"−1.5 to 0 eV": 0.27, "−0.3 to 0 eV": 0.27, "0 to 0.3 eV": 0.25, "0 to 1.5 eV": 0.24}, "shares_at_the_fermi_level_percent": {"Ag 4d": 9, "Zn 3d": 1, "the rest": 91}, "states_at_the_fermi_level_per_eV_per_atom_of_its_element": {"Ag 4d": 0.036, "Zn 3d": 0.005}}, "structure": {"cell": {"a": 12.4, "c": 6.965}, "sites": [["Mg", "3a", 0, 0, 0], ["Ag", "18f", 0.0103, 0.1394, 0.6638], ["Ag", "18f", 0.0654, 0.5625, 0.6711], ["Zn", "18f", 0.0325, 0.2793, 0.3251]], "relaxed_in": "r²SCAN", "starting_structure": "a calculated one from the Alexandria database"}, "ground_state": {"method": "r²SCAN", "program": "our DFT code", "energy_above_hull_meV_per_atom": 20, "magnetic_order": "none"}, "notes_on_the_results": {"notes": ["Within 1.5 eV of the Fermi level the density of states, per eV and atom and averaged over about 0.1 eV, is highest (0.28) at −0.40 eV. Within 1.5 eV of the Fermi level it is lowest (0.21) at the upper end of that range.", "The rest of the states lies in shells that aren't named, such as most elements' outer s, or in no orbital, as between the atoms. At the Fermi level it is so large that the named shells are a poor description. Most metals' empty p shells aren't projected on, so their neighbours' counts and shares take in part of that weight."]}, "run_times": {"this_property": ["Our DFT code, r²SCAN single point with density of states (19 atoms, 6×6×6 k-mesh, 11×11×11 k-mesh for the density of states): 55 s on 16 vCPUs (AMD EPYC)."]}}